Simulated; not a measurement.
{"formula": "CsCaF3", "space_group": "Pm-3m", "property": "point defect", "of": {"defect": "Ba on Cs's site"}, "method": {"name": "r²SCAN supercell at one k-point, searched from several starting structures in PBEsol, relaxed in VASP, given its energies by single points in our DFT code, corrected for its size, and set against HSE06's band edges", "program": "VASP 6.6.1 for the supercells' structures, with our DFT code for their energies, our DFT code for the band edges and the permittivity, and pydefect 0.10.1 for the correction", "known_error": "Twenty donors' levels were 0.15 eV from measured ones on average, but the seven deeper than 0.1 eV were 0.4 off and the worst 1.4; formation energies were 0.5 eV off for Schottky and Frenkel pairs, nearly all in halides, and a like calculation of neutral oxygen vacancies was 0.8 eV off. All those tests but the oxygen vacancies' had VASP's energies for the supercells, and not our DFT code's. The cells weren't relaxed again in our DFT code, which would usually change the energies only slightly. A capture's relaxation and emission peak are more sensitive to that."}, "notes": ["Charges from +1 to −1 were calculated, in a supercell of 50 atoms whose images lie 10.1 Å apart. There, at one mean-value k-point, away from Γ, VASP relaxed ten defect structures with PBEsol, and then, with r²SCAN, the best at each charge that the defect held. A relaxation stops, often at its first step in the second functional, once it is predicted to gain under 4 meV more in the first or 8 meV in the second, and that gain is counted. One that runs out of steps may have up to 50 meV left. The size correction (after Kumagai and Oba) uses a static permittivity of 8.1.", "The remaining notes are on the crystal's structure and ground state.", "The gap of a halide in r²SCAN is typically 25 to 35% too narrow, by our tests."], "caution": "Some of these results are doubtful; see the notes after them.", "structure": {"cell": {"a": 4.517}, "sites": [["Cs", "1a", 0, 0, 0], ["Ca", "1b", 0.5, 0.5, 0.5], ["F", "3c", 0, 0.5, 0.5]], "relaxed_in": "r²SCAN", "starting_structure": "a calculated one from the Materials Project"}, "values": {"host_band_gap_eV": 9.24, "stable_charges": [1, 0], "further_charges_may_be_stable": true, "transition_levels": [{"charges": "+1/0", "above_valence_band_eV": 8.22, "below_conduction_band_eV": 1.02, "kind": "electron localised at the defect"}], "formation_energy_with_fermi_level_at_valence_band_top_eV": {"+1": -6.9, "0": 1.32, "-1": 11.23}, "formation_energy_with_fermi_level_in_mid_gap_eV": -2.28, "growth_for_these_energies": {"favours_the_defect": "most", "chemical_potentials_from_elements_at_0_K_eV": {"Ba": -0.62, "Cs": 0.0}, "in_equilibrium_with": ["elemental Cs", "solid CaF₂ from the Materials Project", "solid BaF₂ from the Materials Project"]}, "unpaired_electrons": {"+1": 0, "0": 1}, "capture_of_a_carrier": {"charge_before": 0, "captures": "hole", "zero_phonon_line_eV": 8.22, "relaxation_energy_eV": 1.75, "mean_phonon_energy_meV": 29, "huang_rhys_factor": 60.6, "classical_barrier_to_nonradiative_capture_eV": 6.0, "emission_peak_if_radiative_eV": 6.47, "emission_width_at_300_K_eV": 0.74}}, "ground_state": {"method": "r²SCAN", "program": "our DFT code", "energy_above_hull_meV_per_atom": 0, "magnetic_order": "none"}, "notes_on_the_results": {"notes": ["Aligned by the mean electrostatic potential, HSE06's valence-band top lies 1.04 eV below r²SCAN's, and its conduction-band bottom 0.16 eV above r²SCAN's, whose gap is 8.04 eV with the supercell's settings. Unless it is said below, a deep level stays put while those edges move, so its depth changes by that edge's shift.", "The formation energies and levels are from single points in our DFT code with r²SCAN, at the same k-point, on the structures that VASP relaxed: the perfect cell's and the defect's at charges of +1, 0 and −1, and also as the trapped electron distorts it. The elements' energies are our DFT code's too, as the chemical potentials are. The structures, the spins, the orbitals that decide which states count and the relaxation that follows a capture are VASP's. So are r²SCAN's own gap and band edges above, and the energy by which the perfect crystal traps a carrier, which therefore compares only roughly with the energies here.", "At the level (+1/0) the electron is localised on a single Ba (one with 12 F neighbours). Its energy is taken from the orbital that it fills, in the distorted cell with that orbital empty, since r²SCAN would spread it out, and moves with the conduction-band bottom from r²SCAN to HSE06. It isn't known whether the defect can turn negative, since no starting structure put a second electron into the first one's distortion.", "At a charge of +1, it has 12 F at 2.94 to 3.01 Å, where Cs had 12 F at 3.19 Å. At a charge of 0 the defect has the localised electron. 74% of its orbital is on one Ba. The Ba's 12 bonds to F, of 2.94 to 3.01 Å, change by between −0.05 and +0.70 Å.", "At a charge of −1 it or the atoms near it can rearrange, but the best such structure that was found misses being stable by 0.67 eV where it comes nearest: it has 8 F at 2.76 to 3.06 Å, where Cs had 12 F at 3.19 Å (of which 4 F are now 3.99 to 4.16 Å away), and lies 0.5 Å off the site.", "At a charge of 0 the defect can capture a hole from the valence-band top, which frees 8.22 eV. The atoms then move, by 5.3 amu^½ Å in mass-weighted distance, and give 1.75 eV to phonons, so the emission peaks at 6.47 eV. Of that relaxation, 0.67 eV is the correction for the cell's size, mostly for the ions' polarisation beyond it. The motion and its forces are only those within the cell. By the forces that set off that motion, the phonons' mean energy is 29 meV, and so the Huang–Rhys factor is 61. That makes the band 0.53 eV wide at half its height in the cold, and 0.74 eV at 300 K. The two states' parabolas cross 6.0 eV up, which is the classical barrier to capture without light. Any error in HSE06's gap passes into these energies. Stiff modes rule the phonons' mean energy, so the Huang–Rhys factor is a lower bound. The hole is taken from its band's edge, though by this method it first traps itself in this crystal, by 1.48 eV, which would lower the zero-phonon line by as much. In our tests in GaN, this method's emission peaks were 0.15 to 0.9 eV too low.", "By this method an electron also traps itself in the perfect crystal, by perhaps 0.23 eV, so no more than the rest of its depth binds it to the defect.", "F₂ is taken as no richer than at 1000 K and 1 bar, and all else is at 0 K. With the Fermi level less than 6.90 eV above the valence-band top its energy is below zero, so it would form until it had pushed the Fermi level back.", "Only the nearest neighbours are listed, so longer bonds may be left out. HSE06 often makes so wide a gap too narrow, by a few tenths of an eV or, in the widest, by over 2 eV, so levels may lie further from one edge or both than is given, and one just inside the true gap may be missed. The edges' error also passes into the formation energies of charged states, and of those with a shallow or localised carrier."]}, "run_times": {"this_property": ["Our DFT code, r²SCAN single point (5 atoms, 5×5×5 k-mesh): 4 s on 4 vCPUs (Intel Xeon).", "Our DFT code, HSE06 single point with band energies (5 atoms, 54 k-points, bands at 1 k-point): 6 s on 16 vCPUs (AMD EPYC).", "Our DFT code, r²SCAN single point with band energies (5 atoms, 256 k-points, bands at 4 k-points): 5 s on 4 vCPUs (Intel Xeon).", "Our DFT code, r²SCAN DFPT Γ-point phonons, permittivity and Born charges with their ground state (5 atoms, 5×5×5 k-mesh, further k-points of its own for the field's response): 15 s on 4 vCPUs (AMD EPYC).", "pydefect, finite-size charge corrections, 16 runs: 1 to 3 s each on 4 vCPUs (AMD EPYC), summing to 18 s.", "Our DFT code, r²SCAN single point, 5 runs (50 atoms, 1 k-point): from 19 s (charged cell) to 38 s (spin-polarised) on 4 vCPUs (Intel Xeon), summing to 2.2 min.", "Our DFT code, r²SCAN single point with band energies (5 atoms, 256 k-points, bands at 20 k-points): 6 s on 4 vCPUs (Intel Xeon).", "Its runs, timed or not, include those on the perfect crystal, and any on an element, but not those behind its hull of competing phases."]}}